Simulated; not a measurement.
{"formula": "Pu2Tc2Ge2C", "space_group": "C2/m", "property": "plasma frequency and Fermi velocity", "method": {"name": "r²SCAN", "program": "The DFT code and BoltzTraP2 26.3.1", "known_error": "In our tests on 28 metals, its plasma frequencies missed the measured ones by 13% in the median and were mostly too high, most of all in the magnets Fe and FeSn, at 1.7 and 2.6 times the measured."}, "notes": ["BoltzTraP2 interpolated the bands from 3544 irreducible k-points. The sums over the Fermi surface are at 300 K, without spin–orbit coupling, averaged over magnetic domains. The plasma frequency is Drude's, unscreened. All electrons are taken to have one mean free path λ, which isn't calculated. Correlations that make electrons heavier are left out.", "In reality an actinide's 5f bands are much changed by spin–orbit coupling and by correlation, which are left out, so these figures are only a rough guide wherever those bands reach the Fermi level.", "These are the figures of the magnetic order that is given, and can change much with that order.", "The remaining notes are on the crystal's structure and ground state.", "A partly filled 5f shell has several states in r²SCAN, and a calculation can end in one that is up to 0.1 eV per atom above the lowest, with another gap and another ranking of the magnetic orders. In our tests, r²SCAN's volumes for metals with moments on plutonium ran from 6% too small to 10% too large.", "The ground state's moments on plutonium are the spins alone, without the orbital moments that spin–orbit coupling brings. The real moments on plutonium, and their order, may be quite different, and in many such metals they vanish.", "DFT can miss strong correlation in the 5f bands of plutonium, so the real states at the Fermi level may be quite different.", "r²SCAN can give a metal moments that are too large, or that the real one lacks, and can choose the wrong order."], "caution": "The crystal's structure or ground state is in some doubt; see the notes after the results.", "structure": {"cell": {"a": 11.024, "b": 4.025, "c": 7.121, "beta": 126.53}, "sites": [["Pu", "4i", 0.4319, 0, 0.7079], ["Tc", "4i", 0.2011, 0, 0.0798], ["Ge", "4i", 0.1476, 0, 0.6828], ["C", "2a", 0, 0, 0]], "relaxed_in": "r²SCAN", "starting_structure": "a calculated one from the Alexandria database"}, "values": {"plasma_frequency_eV": 1.68, "rms_fermi_velocity_1e5_m_per_s": 1.62, "resistivity_times_mean_free_path_1e-16_ohm_m2": 30.9, "lowest_plasma_frequency_eV": 1.49, "highest_plasma_frequency_eV": 1.91, "resistivity_times_mean_free_path_along_best_axis_1e-16_ohm_m2": 26.2, "resistivity_times_mean_free_path_along_worst_axis_1e-16_ohm_m2": 35.8}, "ground_state": {"method": "r²SCAN", "program": "dft", "energy_above_hull_meV_per_atom": 0, "magnetic_order": "antiferromagnetic", "kind_of_order_is_decided_in_this_method": false}, "notes_on_the_results": {"notes": ["The plasma frequency is 1.91 eV along b, 1.60 at 10° from the normal to the bc plane and 1.49 at 10° from c, with a root mean square of 1.68. On their own k-mesh, these sums have 0.74 states per eV and atom at the Fermi level.", "The resistivity times λ is 26.2 × 10⁻¹⁶ Ω m² along b, 32.2 at 5° from the normal to the bc plane and 35.8 at 5° from c, with a harmonic mean of 30.9.", "The remaining notes are on the crystal's structure and ground state.", "The magnetic order is undecided, since the lowest states are too close to rank with confidence.", "In its magnetic order, a distortion strains the crystal by up to 0.9% and shifts atoms by up to 0.02 Å, which is averaged out in the structure that is given.", "Spin–orbit coupling takes the ground state's density of states at the Fermi level from 0.79 to 1.01 per eV per atom. So large a change may come from a sharp peak, and is then unreliable."]}, "run_times": {"this_property": ["r²SCAN single point with band energies, with its SCF unconverged, 30 runs (14 atoms, 378 k-points, spin-polarised): from 4.4 min (bands at 401 k-points) to 34 min (bands at 506 k-points) on 16 vCPUs (Intel Xeon), summing to 4.9 h.", "r²SCAN single point with band energies, 15 runs (14 atoms, 378 k-points, spin-polarised): from 11 min (bands at 507 k-points) to 44 min (bands at 506 k-points) on 32 vCPUs (Intel Xeon), summing to 5.1 h.", "BoltzTraP2, band interpolation and Boltzmann transport, 3 runs (14 atoms, 20 bands): from 4 s (162 irreducible k-points) to 8 s (1,202 irreducible k-points) on 4 vCPUs (Intel Xeon), summing to 17 s.", "BoltzTraP2, band interpolation and Boltzmann transport (14 atoms, 20 bands, 3,544 irreducible k-points): 25 s on 32 vCPUs (AMD EPYC).", "Together these used 241 vCPU-hours."]}}